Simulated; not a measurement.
{"formula": "KBaTaO4", "space_group": "I4mm", "property": "band gap", "method": {"name": "HSE06, without phonons or spin–orbit coupling, but for the values that name the coupling", "program": "dft", "known_error": "In our tests on 25 oxides of early transition metals to which it gave 2 to 4 eV, HSE06 missed the measured gap, mostly an edge of absorption, by 0.4 eV on average, and was usually too wide."}, "notes": ["The change that spin–orbit coupling makes to the gap is from HSE06 made self-consistent with it.", "Coordinates of k are in the reciprocal axes of the conventional cell."], "structure": {"cell": {"a": 4.019, "c": 13.487}, "sites": [["K", "2a", 0, 0, 0], ["Ba", "2a", 0, 0, 0.305], ["Ta", "2a", 0, 0, 0.6453], ["O", "2a", 0, 0, 0.504], ["O", "2a", 0, 0, 0.7964], ["O", "4b", 0, 0.5, 0.1531]], "relaxed_in": "r²SCAN", "starting_structure": "a calculated one from the Alexandria database"}, "values": {"band_gap_eV": 3.52, "gap_type": "indirect", "valence_top_at": "zone-boundary point k = (0.5, 0.5, 0)", "conduction_bottom_at": "Γ", "least_direct_gap_eV": 3.83, "least_direct_gap_at": "zone-boundary point k = (0, 0, 1)", "band_gap_with_spin_orbit_eV": 3.51, "least_direct_gap_with_spin_orbit_eV": 3.77}, "ground_state": {"method": "r²SCAN", "program": "dft", "energy_above_hull_meV_per_atom": 0, "band_gap_eV": 2.54, "band_gap_with_spin_orbit_eV": 2.53, "magnetic_order": "none"}, "run_times": {"this_property": ["HSE06 single point with band energies (7 atoms, 147 k-points, bands at 5 k-points): 18 s on 16 vCPUs (Intel Xeon).", "HSE06 single point (7 atoms, 32 k-points): 5 s on 16 vCPUs (Intel Xeon).", "HSE06+SOC single point (7 atoms, 32 k-points): 37 s on 16 vCPUs (Intel Xeon).", "Together these used 16 vCPU-minutes."]}}